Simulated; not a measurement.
{"formula": "CaRh4Ga6", "space_group": "P-6m2", "property": "orbital make-up of the electronic states", "method": {"name": "r²SCAN, with Löwdin's projections of the states", "program": "our DFT code", "known_error": "In our tests on 61 crystals, our DFT code and VASP agreed within 0.05 eV on a centre and 1 point on a share nine times in ten, but another choice of orbitals often changes a share by 10 to 60% of itself, and typically moves a centre by 0.1 eV, or by 0.3 for an early metal's d and 0.7 for a metal's p."}, "notes": ["Our DFT code projects the states on free atoms' orbitals, made orthogonal by Löwdin's method, and our own script averages over energy, so counts and shares are approximate.", "A shell's centre is the mean energy of the middle 80% of its filled states, over all its element's atoms, and its marks are the means around their 10% and 90% points. Its count includes its share of the bonds, so a formally empty shell has one too.", "Energies are from the Fermi level, and states are counted down to −12 eV, or −17 for Ga 4s and Ga 4p. A shell may have gaps between its marks, so its centre is a mean and needn't be a level. Weight in a distant band can pull a mark far out, and the centre too.", "Densities of states are of both spins, and are converged to about 5%, except beside narrow peaks and in dips. Those at the Fermi level are averaged over about 0.1 eV, so beside a steep edge they take in its tail.", "The rest of the states lies in shells that aren't named, such as most elements' outer s, or in no orbital, as between the atoms. Most metals' empty p shells aren't projected on, so their neighbours' counts and shares take in part of that weight.", "The empty d shell of Ca is projected on for the shares, and not for the counts.", "The d shell of Ca is wide enough to take in part of the neighbours' states, so its weight at the Fermi level can be too high."], "values": {"filled_shells": {"Rh 4d": {"electrons_per_atom": 8.5, "centre_eV": -2.58, "lower_mark_eV": -4.7, "upper_mark_eV": -1.2}, "Ga 4s": {"electrons_per_atom": 1.1, "centre_eV": -6.65, "lower_mark_eV": -9.4, "upper_mark_eV": -2.3}, "Ga 4p": {"electrons_per_atom": 2.0, "centre_eV": -3.65, "lower_mark_eV": -7.9, "upper_mark_eV": -0.7}}, "states_at_the_fermi_level_per_eV_per_atom": 0.33, "mean_states_per_eV_per_atom_in_ranges_from_the_fermi_level": {"−1.5 to 0 eV": 0.54, "−0.3 to 0 eV": 0.27, "0 to 0.3 eV": 0.35, "0 to 1.5 eV": 0.38}, "shares_at_the_fermi_level_percent": {"Ga 4p": 42, "Rh 4d": 40, "Ca 3d": 7, "Ga 4s": 6, "the rest": 5}, "states_at_the_fermi_level_per_eV_per_atom_of_its_element": {"Ca 3d": 0.26, "Rh 4d": 0.36, "Ga 4s": 0.035, "Ga 4p": 0.25}}, "structure": {"cell": {"a": 7.414, "c": 3.754}, "sites": [["Ca", "1a", 0, 0, 0], ["Rh", "1c", "1/3", "2/3", 0], ["Rh", "3k", 0.7966, 0.2034, 0.5], ["Ga", "3j", 0.5323, 0.4677, 0], ["Ga", "3k", 0.1925, 0.8075, 0.5]], "relaxed_in": "r²SCAN", "starting_structure": "a calculated one from the Alexandria database"}, "ground_state": {"method": "r²SCAN", "program": "our DFT code", "energy_above_hull_meV_per_atom": 89, "magnetic_order": "none"}, "notes_on_the_results": {"notes": ["Within 1.5 eV of the Fermi level the density of states, per eV and atom and averaged over about 0.1 eV, is highest (1.30) at the lower end of that range. Within 1.5 eV of the Fermi level it is lowest (0.25) at −0.15 eV."]}, "run_times": {"this_property": ["Our DFT code, r²SCAN single point with density of states, 2 runs (11 atoms, 360 k-points, 1,800-point k-mesh for the density of states): 19 to 51 s each on 16 vCPUs.", "Of these, the runs added for the analysis of the shells (methods run: r²SCAN) used 14 vCPU-minutes.", "Of these, the runs added for the analysis of the Fermi level (methods run: r²SCAN) used 5.1 vCPU-minutes.", "A calculation may also rest on runs that weren't added for it."]}}